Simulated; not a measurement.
{"fragment": "SiH4", "formula": "SiH4", "face": "Ir(100)", "about": "Part of a network of reactions for the thermal atomic layer deposition of Ir on itself. The slab was cut from the crystal at rev-vdW-DF2's lattice (a = 3.859 Å), and is 7.7 Å thick, with its lowest 60% of atoms held. In rev-vdW-DF2 its surface energy is 22% above that of the lowest face that was tried, (111). In rev-vdW-DF2's tests of this slab with Cl, CO and an adatom, a finer k-mesh than the energies' moved an energy of adsorption by up to 0.009 eV (0.5%), a wider cell (where the site was the same) by 0.02 eV (0.9%), and more held layers by 0.06 eV (3.3%), where the percentages are of those energies' mean size. This face is as it was cut. A real clean Ir(100) takes on a denser, nearly hexagonal top layer, which many adsorbates undo, and which wasn't calculated.", "method": "Plane-wave PAW DFT. rev-vdW-DF2 made the structures and vibrations, from starts that learned potentials proposed, and r²SCAN+rVV10, optB88-vdW and RPBE are single points on those structures. optB88-vdW is close kin to rev-vdW-DF2, so their agreement shows little, and RPBE has no dispersion, so it binds large fragments too weakly. A star marks what is adsorbed. Each fragment is alone in its cell on a clean face, where a film that grows is crowded and rough. Energies are electronic, with no zero-point energy unless they say so. The slab is Ir80, with its lowest 48 atoms held, in a cell of 1.19 nm² by 25 Å, with a dipole correction. Its k-mesh is 2×2 shifted for structures and 3×3 shifted for energies, which are extrapolated from a Gaussian smearing of 0.2 eV. Each energy had a search for lower electronic states. rev-vdW-DF2's also tested for a magnet, and the other methods have spin only where it found one. Free molecules and solids were relaxed in rev-vdW-DF2 too, in cells and meshes of their own, and each method has one cutoff for them and the slab. Atoms count as bonded within 1.22 times the sum of their covalent radii plus 0.1 Å, and hollows of different stacking aren't told apart. Wavenumbers are with the slab held still, so by the reduced mass the stretch of a bond to one of its atoms is too low, by up to about half where that atom is much the lighter.", "search": "The learned potential PET-MAD relaxed 32 starts, which were made by bringing the free molecule down onto the face, so a form that lies behind a barrier isn't among them. Another learned potential relaxed 96 more starts. DFT relaxed 2 of the proposed structures.", "known_errors": ["Against 9 binding energies of H, O and small molecules on Ru, Rh and Ir, derived from measurements, the mean absolute error was 0.33 eV (29% of the mean size) in rev-vdW-DF2, 0.49 (43%) in r²SCAN+rVV10, 0.33 (29%) in optB88-vdW and 0.29 (25%) in RPBE. In rev-vdW-DF2, all of them were too strong. RPBE's error is mostly that of NH₃ and two alkanes, which it binds too weakly or not at all. In rev-vdW-DF2, 7 differences between them of over 0.2 eV (0.61 on average) were 25% off, and 100% had the right sign. So rev-vdW-DF2 missed our pass mark (0.2 eV and 25%, with differences under 50% off and 85% right in sign). Trends between faces are barely tested. No measured case had a halogen, a precursor or a large ligand, or was on Mo or a compound.", "A random 75 early fragments were searched again, about three times as hard and from another seed. In rev-vdW-DF2 that found a state over 0.1 eV lower (3% of a mean formation energy) in 6 of them, by at most 0.8 eV. The larger ones among them had had about 50 to 65 starts on PET-MAD, where later ones have 112."], "first_starts_that_became_something_else_on_PET-MAD": {"SiH* + 3 H*": 27, "SiH2* + 2 H*": 5}, "outcome": "No minimum was found in which it stays whole. In rev-vdW-DF2 the lowest of its starts relaxed to SiH* + 3 H*.", "run_times": ["a search for a fragment's poses with the learned potential PET-MAD (85 atoms): 357 s on 16 vCPUs (Intel Xeon).", "relaxations with a learned potential, and not DFT (85 atoms): 22 s on one shared H100.", "rev-vdW-DF2 relaxation of a slab, 3 runs (80 to 85 atoms): 58 to 2,148 s each on 16 vCPUs (AMD EPYC, Intel Xeon).", "rev-vdW-DF2 single point on a slab, with a search for lower electronic states, 2 runs (80 atoms): 29 to 641 s each on 16 vCPUs (AMD EPYC).", "r²SCAN+rVV10 single point on a slab, with a search for lower electronic states (80 atoms): 193 s on 16 vCPUs (AMD EPYC).", "optB88-vdW single point on a slab, with a search for lower electronic states (80 atoms): 49 s on 16 vCPUs (AMD EPYC).", "RPBE single point on a slab, with a search for lower electronic states (80 atoms): 56 s on 16 vCPUs (AMD EPYC)."]}